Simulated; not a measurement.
{"formula": "CsGdCdS3", "space_group": "Cmcm", "property": "band gap", "method": {"name": "HSE06, without phonons or spin–orbit coupling", "program": "dft", "known_error": "In our tests on 150 semiconductors to which it gave 1 to 4 eV, HSE06 missed the measured gap by 0.3 eV on average, and was up to about 1 eV too narrow in ionic ones."}, "notes": ["Whether the gap is direct is judged in the zone of the magnetic cell, which is twice as large as the crystal's primitive cell and folds its bands.", "HSE06 with spin–orbit coupling isn't set up here for magnets.", "The remaining notes are on the crystal's structure and ground state.", "r²SCAN+rVV10 can choose the wrong magnetic order, or give one to a crystal that really has none."], "values": {"band_gap_eV": 3.76, "gap_type": "indirect, but nearly direct", "least_direct_gap_eV": 3.78, "band_gap_with_spin_orbit_eV": null}, "structure": {"cell": {"a": 4.149, "b": 15.3, "c": 10.797}, "sites": [["Cs", "4c", 0, 0.2613, 0.25], ["Gd", "4a", 0, 0, 0], ["Cd", "4c", 0, 0.5443, 0.25], ["S", "4c", 0, 0.9452, 0.25], ["S", "8f", 0, 0.3813, 0.5461]], "relaxed_in": "r²SCAN+rVV10", "starting_structure": "a calculated one, made by putting other elements into a structure from the Materials Project or the Crystallography Open Database and relaxing it with the learned potential PET-OMat"}, "ground_state": {"method": "r²SCAN+rVV10", "program": "dft", "energy_above_hull_meV_per_atom": 9, "band_gap_eV": 3.04, "magnetic_order": "antiferromagnetic"}, "run_times": {"this_property": ["HSE06 single point with band energies (24 atoms, 8 k-points, bands at 6 k-points, spin-polarised): 69 s on 32 vCPUs (Intel Xeon)."]}}